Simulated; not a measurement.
{"formula": "CsSb(PO4)2", "space_group": "P-3", "property": "infrared spectrum", "method": {"name": "r²SCAN, from the harmonic vibrations at Γ and the Born charges", "program": "dft", "known_error": "In our tests of r²SCAN on 200 measured infrared and Raman lines of 41 crystals, half of the frequencies were within 1.6% and nine in ten within 7%, soft ones worst, but no intensity was compared with a measurement."}, "notes": ["By symmetry, the optical modes are 5Ag + 5Eg, seen in Raman spectra alone; and 6Au + 6Eu, seen in infrared spectra alone.", "Only a few kinds of bond are examined in naming a mode's motion, so it may also stretch others.", "The lines are at their harmonic, transverse frequencies. Stability away from Γ wasn't calculated. Intensities are areas, averaged over directions and for a mole of the formula as it's written. A relative one has the largest as 100, and is null where symmetry forbids the line. Brackets give the direction of the field that is absorbed. Only the main shares of the kinetic energy are given.", "The values leave out spin–orbit coupling.", "The remaining notes are on the crystal's structure and ground state.", "The gap in r²SCAN is typically 20 to 30% too narrow, by our tests."], "structure": {"cell": {"a": 4.851, "c": 9.269}, "sites": [["Cs", "1a", 0, 0, 0], ["Sb", "1b", 0, 0, 0.5], ["P", "2d", "1/3", "2/3", 0.3123], ["O", "2d", "1/3", "2/3", 0.1528], ["O", "6g", 0.0551, 0.3498, 0.3745]], "relaxed_in": "r²SCAN", "starting_structure": "a measured one from the Crystallography Open Database"}, "values": {"infrared_active_lines": 12, "strongest_line_cm-1": 963, "its_intensity_km_per_mol": 4319, "total_intensity_km_per_mol": 8307, "highest_polar_longitudinal_frequency_cm-1": 1281, "lines": [{"frequency_cm-1": 57, "symmetry": "Eu (⊥ c)", "relative_intensity": 0, "raman_active": false, "kinetic_energy": "Cs 68%"}, {"frequency_cm-1": 65, "symmetry": "Au (∥ c)", "relative_intensity": 0, "raman_active": false, "kinetic_energy": "Cs 70%, O 15%"}, {"frequency_cm-1": 130, "symmetry": "Eg", "relative_intensity": null, "raman_active": true, "kinetic_energy": "O 91%", "motion": "turns PO₄ groups"}, {"frequency_cm-1": 157, "symmetry": "Eu (⊥ c)", "relative_intensity": 2, "raman_active": false, "kinetic_energy": "O 93%", "motion": "turns PO₄ groups"}, {"frequency_cm-1": 231, "symmetry": "Eg", "relative_intensity": null, "raman_active": true, "kinetic_energy": "O 85%, P 15%", "motion": "shifts PO₄ groups"}, {"frequency_cm-1": 238, "symmetry": "Ag", "relative_intensity": null, "raman_active": true, "kinetic_energy": "O 73%, P 27%", "motion": "shifts PO₄ groups"}, {"frequency_cm-1": 261, "symmetry": "Au (∥ c)", "relative_intensity": 2, "raman_active": false, "kinetic_energy": "O 72%, Sb 25%", "motion": "turns PO₄ groups"}, {"frequency_cm-1": 280, "symmetry": "Eu (⊥ c)", "relative_intensity": 20, "raman_active": false, "kinetic_energy": "O 53%, Sb 41%"}, {"frequency_cm-1": 373, "symmetry": "Ag", "relative_intensity": null, "raman_active": true, "kinetic_energy": "O 89%", "motion": "turns PO₄ groups"}, {"frequency_cm-1": 414, "symmetry": "Eu (⊥ c)", "relative_intensity": 6, "raman_active": false, "kinetic_energy": "O 87%", "motion": "bends PO₄ groups"}, {"frequency_cm-1": 432, "symmetry": "Eg", "relative_intensity": null, "raman_active": true, "kinetic_energy": "O 91%", "motion": "bends PO₄ groups"}, {"frequency_cm-1": 435, "symmetry": "Au (∥ c)", "relative_intensity": 1, "raman_active": false, "kinetic_energy": "O 47%, Sb 34%, P 19%"}, {"frequency_cm-1": 500, "symmetry": "Au (∥ c)", "relative_intensity": 5, "raman_active": false, "kinetic_energy": "O 82%, P 16%", "motion": "bends PO₄ groups"}, {"frequency_cm-1": 510, "symmetry": "Ag", "relative_intensity": null, "raman_active": true, "kinetic_energy": "O 81%, P 19%", "motion": "bends PO₄ groups"}, {"frequency_cm-1": 617, "symmetry": "Eg", "relative_intensity": null, "raman_active": true, "kinetic_energy": "O 64%, P 36%", "motion": "bends PO₄ groups"}, {"frequency_cm-1": 622, "symmetry": "Eu (⊥ c)", "relative_intensity": 13, "raman_active": false, "kinetic_energy": "O 53%, P 40%", "motion": "bends PO₄ groups"}, {"frequency_cm-1": 916, "symmetry": "Eg", "relative_intensity": null, "raman_active": true, "kinetic_energy": "O 71%, P 29%", "motion": "stretches P–O antisymmetrically"}, {"frequency_cm-1": 963, "symmetry": "Eu (⊥ c)", "relative_intensity": 100, "raman_active": false, "kinetic_energy": "O 72%, P 28%", "motion": "stretches P–O antisymmetrically"}, {"frequency_cm-1": 1010, "symmetry": "Au (∥ c)", "relative_intensity": 10, "raman_active": false, "kinetic_energy": "O 96%", "motion": "stretches P–O symmetrically"}, {"frequency_cm-1": 1020, "symmetry": "Ag", "relative_intensity": null, "raman_active": true, "kinetic_energy": "O 100%", "motion": "stretches P–O symmetrically"}, {"frequency_cm-1": 1218, "symmetry": "Au (∥ c)", "relative_intensity": 32, "raman_active": false, "kinetic_energy": "O 59%, P 41%", "motion": "stretches P–O antisymmetrically"}, {"frequency_cm-1": 1279, "symmetry": "Ag", "relative_intensity": null, "raman_active": true, "kinetic_energy": "O 57%, P 43%", "motion": "stretches P–O antisymmetrically"}]}, "ground_state": {"method": "r²SCAN", "program": "dft", "energy_above_hull_meV_per_atom": 0, "magnetic_order": "none"}, "notes_on_the_results": {"notes": ["The Born charges, as means over directions and each element's atoms, are 1.35 for Cs, 4.72 for Sb, 3.63 for P and −1.67 for O. A line's dipole needn't follow from the mean Born charges, since their principal values run from −3.07 to −0.96 for O."]}, "run_times": {"this_property": ["r²SCAN DFPT Γ-point phonons, permittivity and Born charges with their ground state (12 atoms, 75 k-points, further k-points of its own for the field's response): 21 s on 16 vCPUs (AMD EPYC)."]}}